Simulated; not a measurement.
{"formula": "BiFe(SeO3)3", "space_group": "P2_12_12_1", "property": "surface energy and band edges", "of": {"face": "(0 1 1)", "termination": "O, with O at 0.50 Å, O at 0.74 Å and O at 1.06 Å beneath it as cut"}, "method": {"name": "r²SCAN+U (U = 2.5 eV on Fe) on a slab", "program": "dft"}, "notes": ["The cut isn't flat, but goes round some atoms.", "The cut breaks 6.8 Fe–O (1.98 to 2.02 Å) bonds per nm², for the two new faces together.", "With a U, the d or f electrons at a face may have several states, and no other was sought.", "The slab is bare and stoichiometric. A learned potential (PET-OMat) chose its cut and starting positions, from which r²SCAN+U relaxed it.", "The values leave out spin–orbit coupling.", "The remaining notes are on the crystal's structure and ground state.", "In our tests on oxides, the gap in r²SCAN with a U missed measured ones by 0.5 eV on average, and was about as often too wide as too narrow.", "r²SCAN+U can choose the wrong magnetic order, or give one to a crystal that really has none."], "caution": "Some of these results are doubtful; see the notes after them.", "structure": {"cell": {"a": 7.634, "b": 8.765, "c": 12.76}, "sites": [["Bi", "4a", 0.2158, 0.2091, 0.4701], ["Fe", "4a", 0.2473, 0.7758, 0.6705], ["Se", "4a", 0.0649, 0.4488, 0.6754], ["Se", "4a", 0.0748, 0.9014, 0.2226], ["Se", "4a", 0.0912, 0.4091, 0.9567], ["O", "4a", 0.0355, 0.6393, 0.6703], ["O", "4a", 0.0462, 0.3974, 0.5445], ["O", "4a", 0.0572, 0.0754, 0.1657], ["O", "4a", 0.0839, 0.6066, 0.9559], ["O", "4a", 0.1228, 0.3787, 0.0859], ["O", "4a", 0.1304, 0.8898, 0.5526], ["O", "4a", 0.1369, 0.338, 0.2973], ["O", "4a", 0.144, 0.8976, 0.7904], ["O", "4a", 0.1786, 0.7918, 0.1314]], "relaxed_in": "r²SCAN+U (U = 2.5 eV on Fe)", "starting_structure": "a calculated one from the Materials Project", "slab": {"atoms": 112, "thickness_A": 14.4, "surface_cell": {"a": 7.63, "b": 15.48, "gamma": 90.0}}}, "values": {"surface_energy_J_per_m2": null, "ionisation_energy_eV": null, "electron_affinity_eV": null}, "ground_state": {"method": "r²SCAN+U", "program": "dft", "energy_above_hull_meV_per_atom": 0, "magnetic_order": "antiferromagnetic"}, "notes_on_the_results": {"notes": ["More than 3.5 Å below the face, neighbouring atoms move 0.7 Å against each other as the slab relaxes, so it may no longer be a piece of this crystal. So its figures are unreliable, and none is given as a value."], "on_the_method": {"known_error": "None applies, since it gives no value."}}, "run_times": {"this_property": ["The learned potential PET-OMat, first guess at the structure, which DFT may not use (56 atoms): 17 s on 4 vCPUs (AMD EPYC).", "The learned potential PET-OMat, screening and relaxations of candidate slabs, 6 runs: from 10 s (at most 96 atoms) to 35 min (at most 200 atoms, 12 faces) on 16 vCPUs, summing to 60 min.", "r²SCAN+U relaxation in a fixed cell, 5 runs (spin-polarised, cell with vacuum): from 4.1 min (56 atoms, 6 k-points, 10 steps) to 28 min (280 atoms, 2 k-points, 14 steps) on 16 vCPUs, summing to 66 min.", "r²SCAN+U single point, 8 runs (spin-polarised): from 32 s (56 atoms, 4 k-points, cell with vacuum) to 12 min (168 atoms, 6 k-points, cell with vacuum) on 16 vCPUs, summing to 24 min.", "r²SCAN+U single point (280 atoms, 6 k-points, spin-polarised, cell with vacuum): 9.9 min on 32 vCPUs (Intel Xeon).", "r²SCAN+U single point with band energies, 2 runs (spin-polarised): 36 s (56 atoms, 12 k-points, bands at 1 k-point) and 7.2 min (112 atoms, 9 k-points, bands at 20 k-points, cell with vacuum) on 16 vCPUs (Intel Xeon).", "r²SCAN+U single point with band energies (280 atoms, 6 k-points, bands at 11 k-points, spin-polarised, cell with vacuum): 32 min on 32 vCPUs (Intel Xeon).", "HSE06 single point with band energies (56 atoms, 8 k-points, bands at 1 k-point, spin-polarised): 3.2 min on 32 vCPUs (AMD EPYC).", "HSE06 single point (56 atoms, 4 k-points, spin-polarised, cell with vacuum): 3.0 min on 16 vCPUs (Intel Xeon).", "Together these used 67 vCPU-hours.", "These runs were for 3 cuts of its faces together."]}}